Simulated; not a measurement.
{"formula": "Ni2Mo3O8", "space_group": "P6_3mc", "property": "a calculation that gave no result", "of": {"calculation": "the phonons' Boltzmann equation", "settings": {"functional": "r2SCAN+U", "temperature": 300, "grain": 100}}, "method": {"name": "the phonons' Boltzmann equation, for the crystal as relaxed in r²SCAN+U (U = 2.4 eV on Ni and 2.7 eV on Mo)", "program": "dft"}, "notes": ["Those differ slightly, which adds to the error of any difference between the runs, and can by itself fail a check.", "The remaining notes are on the crystal's structure and ground state.", "In our tests on oxides of divalent Mn or Ni, the gap in r²SCAN with a U was mostly too narrow, by up to 1.8 eV.", "r²SCAN+U can choose the wrong magnetic order, or give one to a crystal that really has none.", "A U works against bonds between atoms of Mo or W, and favours moments in their place: in our tests with r²SCAN, it removed the pairs of MoO₂'s measured structure, and took the real La₂Mo₂O₇ from 9 to 67 meV per atom above the hull. This crystal has such bonds, so its energy above the hull is probably too high."], "caution": "The crystal's structure or ground state is in some doubt; see the notes after the results.", "structure": {"cell": {"a": 5.745, "c": 9.938}, "sites": [["Ni", "2b", "1/3", "2/3", 0], ["Ni", "2b", "1/3", "2/3", 0.438], ["Mo", "6c", 0.1455, 0.8545, 0.7007], ["O", "2a", 0, 0, 0.0584], ["O", "2b", "1/3", "2/3", 0.8027], ["O", "6c", 0.169, 0.831, 0.3165], ["O", "6c", 0.4886, 0.5114, 0.5843]], "relaxed_in": "r²SCAN+U (U = 2.4 eV on Ni and 2.7 eV on Mo)", "starting_structure": "a calculated one from the Materials Cloud three-dimensional crystals database, as copied in the data set Massive Atomic Diversity"}, "ground_state": {"method": "r²SCAN+U", "program": "dft", "energy_above_hull_meV_per_atom": 127, "magnetic_order": "ferromagnetic", "kind_of_order_is_decided_in_this_method": false}, "notes_on_the_results": {"notes": ["The conductivity isn't settled, since in 6 of the 27 pairs of displaced supercells the electrons settled with other magnetic moments than the crystal's at rest.", "The remaining notes are on the crystal's structure and ground state.", "The magnetic order is undecided, since the lowest states are too close to rank with confidence."]}, "run_times": {"this_calculation": ["Drawing of randomly displaced supercells: 3 s on 4 vCPUs (Intel Xeon).", "r²SCAN+U single point, 17 runs (spin-polarised): from 57 s (78 atoms, 2×2×2 k-mesh) to 12 min (130 atoms, 6 k-points) on 16 vCPUs, summing to 1.8 h.", "r²SCAN+U single point, 34 runs (spin-polarised): from 2.5 min (78 atoms, 6 k-points) to 39 min (104 atoms, 2×2×2 k-mesh) on 4 vCPUs, summing to 6.0 h.", "r²SCAN+U single point, 6 runs (130 atoms, 6 k-points, spin-polarised): 8 to 18 s each on one H100 GPU, summing to 69 s.", "r²SCAN+U single point, with its SCF unconverged (130 atoms, 6 k-points, spin-polarised): 26 min on 16 vCPUs (AMD EPYC).", "r²SCAN+U single point (130 atoms, 6 k-points, spin-polarised): 31 min on 32 vCPUs (AMD EPYC).", "Together these used 76 vCPU-hours and 69 s of an H100."]}}